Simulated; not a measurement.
{"formula": "CsCuIBr6", "space_group": "P1", "property": "altermagnetism and spin splitting", "method": {"name": "r²SCAN+rVV10", "program": "dft", "known_error": "Its classing of a given order agreed with a second analysis for all 137 antiferromagnets in our tests, so it is as sure as the calculated order and structure."}, "notes": ["The values leave out spin–orbit coupling.", "The remaining notes are on the crystal's structure and ground state.", "Without a U, the gap in r²SCAN+rVV10 of a compound with moments on an open d shell can be several times too narrow.", "r²SCAN+rVV10 can choose the wrong magnetic order, or give one to a crystal that really has none."], "structure": {"cell": {"a": 6.02, "b": 6.665, "c": 8.553, "alpha": 93.71, "beta": 84.17, "gamma": 69.19}, "sites": [["Cs", "1a", 0, 0, 0], ["Cu", "1a", 0.5094, 0.6808, 0.2894], ["I", "1a", 0.3465, 0.3999, 0.6205], ["Br", "1a", 0.1525, 0.7868, 0.496], ["Br", "1a", 0.4563, 1.0275, 0.2306], ["Br", "1a", 0.5051, 0.5192, 0.035], ["Br", "1a", 0.5448, 0.0243, 0.7273], ["Br", "1a", 0.7677, 0.3794, 0.3985], ["Br", "1a", 0.9453, 0.4892, 0.8107]], "relaxed_in": "r²SCAN+rVV10", "starting_structure": "a calculated one from the Alexandria database"}, "values": {"is_altermagnet": false, "largest_spin_moment_within_a_sphere_μB": 0.49}, "ground_state": {"method": "r²SCAN+rVV10", "program": "dft", "energy_above_hull_meV_per_atom": 62, "magnetic_order": "antiferromagnetic"}, "notes_on_the_results": {"notes": ["In the calculated order, spins are opposed in all of the Cu–Cu pairs at 6.02 Å and in all at 6.66 Å. The real crystal's pattern can be another.", "It isn't an altermagnet, since a translation takes one spin's atoms to the other's, which makes the two spins' bands the same at every k-point. None of the orders that were searched is one."]}}